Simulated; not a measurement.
{"formula": "NaCaAsO4", "space_group": "Pnma", "property": "lattice thermal conductivity", "of": {"temperature_K": 300}, "method": {"name": "the phonons' Boltzmann equation with three-phonon, four-phonon and isotope scattering, and wave-like tunnelling between branches, on forces from r²SCAN", "program": "The DFT code, phono3py 4.13 and FourPhonon 1.3, with our own scripts for the force constants", "known_error": "In our test of r²SCAN near 300 K on 44 crystals that are bonded in three dimensions, it lay typically 13% above single crystals' measured values and 50% above polycrystals', and one in ten was off by a factor of 2."}, "notes": ["The conductivity is a mean over directions, for the perfect lattice as it is at 0 K, whether or not that survives to this temperature.", "The force constants were fitted to the forces in 50 randomly displaced supercells, with Born charges found by perturbation theory with r²SCAN.", "The strongest bonds set the cubic forces' share, which says little of a loosely held atom.", "The carriers' medians are weighted by the heat that each mode carries, and that of the free path needn't be the product of the other two. These medians follow whichever modes still carry the heat, so more scattering can raise them.", "Branches are counted from the lowest at each wavevector.", "The phonons' mesh has 189 wavevectors, and a listed mode's share of the heat is that of all its equivalent wavevectors together. The modes nearest Γ also stand for the longer waves that the mesh misses, so their shares, and those of the lowest frequencies, depend on the mesh.", "Tunnelling between branches is in the conductivity, and is left out of the shares of the heat and of the medians.", "An element's sites are numbered in the order in which the structure lists them.", "Wavevectors q are in the reciprocal axes of the conventional cell.", "The remaining notes are on the crystal's structure and ground state.", "The gap in r²SCAN is typically 20 to 30% too narrow, by our tests."], "caution": "The crystal's structure or ground state is in some doubt; see the notes after the results.", "values": {"conductivity_W_per_m_K": 3.7, "conductivity_by_axis_W_per_m_K": {"a": 3.1, "b": 4.2, "c": 3.8}, "isotopically_pure_conductivity_W_per_m_K": 3.7, "conductivity_in_100_nm_grains_W_per_m_K": 2.8, "conductivity_by_axis_within_one_100_nm_grain_W_per_m_K": {"a": 2.4, "b": 3.1, "c": 2.9}, "frequency_below_which_heat_is_carried_in_100_nm_grains_cm-1": {"50%": 74, "90%": 157}, "percent_of_heat_by_the_lowest_three_branches_in_100_nm_grains": 58, "lattice_thermal_diffusivity_mm2_per_s": 1.7, "isochoric_heat_capacity_MJ_per_m3_K": 2.23, "heat_carriers": {"median_free_path_nm": 23, "median_speed_km_per_s": 2.9, "median_lifetime_ps": 7.4, "percent_of_heat_capacity_that_carries_half_the_heat": 0.97}, "frequency_below_which_heat_is_carried_cm-1": {"50%": 59, "90%": 135}, "percent_of_heat_by_frequency_cm-1": {"0 to 25": 6, "25 to 50": 31, "50 to 75": 25, "75 to 100": 18, "100 to 125": 8, "125 to 150": 4, "150 to 175": 1, "175 to 200": 1, "200 to 225": 1, "over 225": 4}, "percent_of_heat_by_branch": {"1": 31, "2": 21, "3": 17, "4": 6, "5": 5, "6": 2, "7 to 84": 19}, "modes_that_carry_the_most_heat": [{"branch": 1, "at": "q = (0, 1/7, 1/9)", "equivalent_wavevectors": 4, "frequency_cm-1": 33, "speed_km_per_s": 3.2, "lifetime_ps": 53, "percent_of_heat": 5.0}, {"branch": 3, "at": "q = (0, 1/7, 0)", "equivalent_wavevectors": 2, "frequency_cm-1": 41, "speed_km_per_s": 5.4, "lifetime_ps": 28, "percent_of_heat": 4.3}, {"branch": 1, "at": "q = (1/3, 0, 1/9)", "equivalent_wavevectors": 4, "frequency_cm-1": 37, "speed_km_per_s": 3.0, "lifetime_ps": 32, "percent_of_heat": 3.5}, {"branch": 3, "at": "q = (0, 0, 1/9)", "equivalent_wavevectors": 2, "frequency_cm-1": 42, "speed_km_per_s": 5.8, "lifetime_ps": 17, "percent_of_heat": 3.0}, {"branch": 1, "at": "q = (1/3, 1/7, 0)", "equivalent_wavevectors": 4, "frequency_cm-1": 36, "speed_km_per_s": 2.9, "lifetime_ps": 28, "percent_of_heat": 2.8}, {"branch": 2, "at": "q = (1/3, 1/7, 1/9)", "equivalent_wavevectors": 8, "frequency_cm-1": 46, "speed_km_per_s": 3.1, "lifetime_ps": 14, "percent_of_heat": 2.6}, {"branch": 1, "at": "q = (0, 1/7, 0)", "equivalent_wavevectors": 2, "frequency_cm-1": 23, "speed_km_per_s": 3.2, "lifetime_ps": 49, "percent_of_heat": 2.6}, {"branch": 1, "at": "q = (1/3, 1/7, 1/9)", "equivalent_wavevectors": 8, "frequency_cm-1": 42, "speed_km_per_s": 3.0, "lifetime_ps": 12, "percent_of_heat": 2.2}], "heat_capacity_weighted_anharmonic_linewidth_percent_of_frequency": 2.6, "cubic_forces_at_classical_thermal_displacements_percent_of_harmonic": 16, "four_phonon_percent_of_heat_carrying_phonons_scattering": 7, "tunnelling_percent_of_conductivity": 10}, "structure": {"cell": {"a": 11.475, "b": 6.64, "c": 5.22}, "sites": [["Na", "4a", 0, 0, 0], ["Ca", "4c", 0.2198, 0.25, 0.4934], ["As", "4c", 0.4028, 0.25, 0.9307], ["O", "4c", 0.0399, 0.25, 0.6868], ["O", "4c", 0.397, 0.25, 0.2522], ["O", "8d", 0.1673, 0.5503, 0.2943]], "relaxed_in": "r²SCAN", "starting_structure": "a measured one from the Crystallography Open Database"}, "ground_state": {"method": "r²SCAN", "program": "dft", "energy_above_hull_meV_per_atom": 0, "magnetic_order": "none"}, "notes_on_the_results": {"notes": ["The conductivity would be 8% higher without four-phonon scattering, and unchanged in the relaxation-time approximation.", "Our own correction for the longest sound waves, which phono3py's mesh samples poorly, gives 14% of the conductivity.", "The grains' walls are taken to scatter every phonon. The conductivity in grains includes 0.37 W/(m K) of tunnelling, which was calculated again with the walls' scattering added to the modes' widths. The values by axis within one grain include tunnelling.", "Tunnelling isn't calculated again for the mean values without four-phonon scattering and with one isotope of each element, but is held at 0.37 W/(m K).", "By the fitted force constants, the lowest optical mode at Γ is 78 cm⁻¹, moving the atoms mostly along b, with 36% of its kinetic energy on As, 30% on Na and 28% on O (12% on O1); and the lowest mode of the waves that double the cell, at q = (1/2, 0, 0), is 46 cm⁻¹, moving the atoms mostly along b, with 37% of its kinetic energy on As, 31% on O (16% on O3), 19% on Ca and 13% on Na. A mode can be low because its atoms are heavy, so these shares needn't show which atom is held most loosely.", "A separate calculation of its harmonic spectrum, by frozen waves, found no imaginary mode at its own wavevectors.", "The remaining notes are on the crystal's structure and ground state.", "Learned potentials relaxed some other structures of this formula and put them higher, and DFT didn't calculate them, so one may still be lower."]}, "run_times": {"this_property": ["Drawing of randomly displaced supercells: 3 s on 4 vCPUs (AMD EPYC).", "r²SCAN single point, 50 runs: from 7 s (84 atoms, 3 k-points) to 32 s (140 atoms, 6 k-points) on 16 vCPUs (AMD EPYC), summing to 12 min.", "r²SCAN single point, 4 runs (84 atoms, 2 k-points): 15 to 28 s each on 4 vCPUs (AMD EPYC), summing to 86 s.", "r²SCAN DFPT permittivity and Born charges with their ground state (28 atoms, 24 k-points, further k-points of its own for the field's response): 22 s on 16 vCPUs (AMD EPYC).", "phono3py and FourPhonon, phonon Boltzmann transport with three-phonon scattering and randomly sampled four-phonon processes, after a fit of force constants to given forces (28 atoms, 189 three-phonon q-points): 4.5 min on 16 vCPUs (Intel Xeon).", "Together these used 4.6 vCPU-hours."]}}